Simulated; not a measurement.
{"material": "amorphous Hf₅₆Al₄₄ oxide", "nominal_atomic_percent": {"Al": 15.83, "Hf": 20.14, "O": 64.03}, "how_its_cells_were_made": "The learned potential PET-MAD-S 1.6 cooled 6 melts of about 101 atoms (starting temperature 4000 to 4400 K) at 89 to 97 K/ps, with its pressure corrected to DFT's, to 45% of their starting temperature, and then to 300 K in a few ps. VASP, in r²SCAN+rVV10 without spin, then relaxed each glass's atoms and volume at 0 K. Springs kept the hot anions from pairing. So fast a quench leaves more disorder than a real glass has, and the composition may really crystallise or unmix.", "cell": "Number 5 of 6. One cell's values scatter about the glass's.", "atoms_in_the_cell": {"Al": 16, "Hf": 20, "O": 64}, "structure": {"method": "A learned potential's quench, last relaxed in r²SCAN+rVV10 by our DFT code.", "cubic_cell_side_angstrom": 10.552, "positions_angstrom": {"Al": [[0.96, 1.95, 2.74], [1.15, 3.91, 5.71], [2.3, 5.56, 8.15], [2.7, 5.86, 3.51], [8.02, 9.93, 4.32], [6.59, 2.56, 5.09], [5.51, 4.83, 8.93], [4.17, 3.16, 7.05], [9.39, 2.31, 5.15], [2.22, 1.08, 6.84], [0.13, 10.36, 1.39], [4.39, 0.0, 8.26], [2.27, 1.61, 10.4], [6.07, 5.21, 5.83], [7.6, 0.53, 7.25], [9.09, 8.6, 7.01]], "Hf": [[10.19, 2.2, 8.15], [8.21, 5.14, 3.69], [4.44, 10.45, 5.2], [5.57, 2.22, 10.25], [0.74, 6.91, 5.93], [5.35, 4.43, 1.77], [2.51, 8.77, 2.61], [10.13, 7.35, 2.87], [2.17, 9.05, 9.61], [8.7, 5.12, 7.43], [4.53, 7.41, 7.47], [7.61, 10.33, 9.97], [5.26, 7.97, 0.22], [1.97, 4.6, 0.95], [5.82, 7.37, 3.5], [9.32, 7.89, 10.17], [0.45, 10.12, 4.94], [8.14, 2.08, 2.0], [5.63, 0.18, 2.46], [8.81, 4.74, 0.1]], "O": [[0.84, 5.23, 7.2], [5.82, 0.14, 0.43], [8.78, 6.17, 9.21], [7.17, 8.38, 10.5], [1.28, 2.34, 9.17], [4.13, 3.73, 0.27], [5.34, 3.6, 5.76], [6.19, 9.35, 4.32], [2.47, 10.38, 8.12], [5.08, 6.55, 9.27], [5.89, 2.34, 1.89], [2.04, 2.46, 1.43], [9.27, 6.55, 1.19], [0.61, 8.63, 1.67], [3.9, 4.93, 7.66], [10.05, 1.51, 1.8], [7.8, 4.84, 5.6], [8.5, 8.9, 8.58], [1.45, 6.17, 2.28], [2.0, 5.36, 5.01], [9.05, 3.7, 8.87], [6.65, 5.32, 7.61], [9.27, 9.85, 0.47], [9.96, 3.47, 6.4], [4.29, 8.9, 9.11], [3.68, 7.34, 3.52], [0.02, 4.18, 0.74], [4.17, 1.26, 6.87], [8.84, 0.81, 8.48], [0.55, 8.04, 9.34], [3.87, 1.17, 9.75], [1.27, 8.1, 4.24], [3.79, 10.24, 3.22], [7.7, 1.81, 0.09], [7.61, 0.27, 2.76], [1.17, 0.14, 2.97], [5.34, 3.08, 8.44], [1.48, 0.05, 0.19], [9.45, 8.93, 3.93], [0.21, 8.85, 6.5], [2.54, 7.22, 7.37], [8.01, 9.73, 6.17], [9.37, 0.69, 4.56], [2.42, 0.05, 5.38], [3.19, 8.39, 0.77], [2.4, 2.91, 6.53], [6.53, 4.33, 10.39], [0.53, 2.84, 4.23], [5.51, 6.39, 1.52], [7.74, 1.95, 6.27], [3.49, 4.62, 2.58], [6.08, 5.16, 3.77], [7.84, 7.06, 3.32], [7.97, 4.17, 1.9], [8.05, 2.91, 4.01], [10.05, 5.89, 4.3], [5.4, 6.83, 5.69], [5.58, 8.76, 2.06], [9.32, 6.89, 6.65], [6.25, 0.35, 8.4], [5.61, 1.31, 4.39], [2.16, 5.57, 9.85], [4.74, 9.29, 6.77], [0.41, 1.08, 6.58]]}}, "density": {"method": "The volume that VASP's r²SCAN+rVV10 gave after the learned potential's quench.", "known_error": "It was 4% from the measured density (root mean square) in 45 oxide glasses and dense films.", "g_per_cm3": 7.1}, "thermal_conductivity": {"method": "Calculated by the harmonic theory of Allen and Feldman, in r²SCAN+rVV10 without spin, by our plane-wave PAW DFT code. That relaxed the cell's atoms again at its volume, to 0.003 eV/Å, and found its force constants by perturbation theory, at 500 eV and Γ. They were interpolated to 4×4×4 wavevectors, with the long-ranged forces of the Born charges. A mode's diffusivity sums its couplings to the others by the heat flux, and we gave that sum's delta function a Gaussian's standard deviation of 1.3 meV, which is four spacings of the lower half of the modes. The modes have Bose–Einstein statistics, and the structure is frozen at every temperature. Anharmonicity, the long free paths of sound waves, any electrons' heat and a film's interfaces are left out.", "known_error": "It usually reads low, and it failed its check on films. For about 55 bulk oxide glasses at room temperature, it gave a median 0.8 of the measured value, and 0.65 to 1.1 for eight in ten. About a quarter of those were measured as diffusivities, which we multiplied by our own heat capacities. For 19 oxide and nitride films the median was 0.8 too, but that range was 0.5 to 1.6, and it predicted the changes between one laboratory's films no better than assuming none. In–Zn and In–Ga–Zn oxides read 0.45 to 0.75, and no oxide of Hf or Zr could be checked. Other temperatures are nearly unchecked, and the cold values can be much lower still, as Si₃N₄'s was at 100 K.", "at_300_k_w_per_m_k": 0.897, "along_x_y_and_z_at_300_k_w_per_m_k": [0.882, 0.87, 0.937], "by_temperature_w_per_m_k": {"100 K": 0.382, "150 K": 0.561, "200 K": 0.705, "250 K": 0.815, "300 K": 0.897, "400 K": 1.0, "500 K": 1.06, "600 K": 1.1}}, "dielectric_response": {"method": "Perturbation theory in r²SCAN+rVV10 by our DFT code, on a shifted 2×2×2 mesh, with the ions' part from the harmonic modes at Γ. One soft mode can dominate that part in a cell.", "known_error": "These weren't themselves checked against measurements. In 356 oxide cells both constants were a median 2% above those of a method in VASP, whose static constant erred by about 25% against measured oxides. That one was 1.6 to 1.8 times too high for five of nine films with much La or Zr, and only 0.4 to 0.6 of the four highest measured constants, those of Nb₂O₅, SrTa₂O₆, LaLuO₃ and a bismuth borate.", "electronic_dielectric_constant": 3.73, "static_dielectric_constant": 13.9, "mean_born_charges_e": {"Al": 2.96, "Hf": 4.78, "O": -2.23}}, "run_times": ["r²SCAN+rVV10 relaxation, perturbation theory with a field and Allen–Feldman sums in our DFT code (100 atoms): 589 s on 16 vCPUs (AMD EPYC)."]}